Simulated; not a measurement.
{"formula": "C18H16ClNO", "space_group": "P2_1", "property": "spin–orbit splittings at the band edges", "method": {"name": "r²SCAN with spin–orbit coupling", "program": "dft", "known_error": "In our tests on 11 semiconductors with no atom heavier than tellurium, r²SCAN's split-off energies were typically 5% under the measured ones (in Carrier and Wei, arXiv:cond-mat/0403409), while its gaps are usually too narrow, and its spin splittings have had only one test against measurement (Sakano et al., arXiv:1205.3005)."}, "notes": ["The bands, and so the gap, were made self-consistent with spin–orbit coupling, with no atom moved.", "Coordinates of k are in the reciprocal axes of the conventional cell.", "The remaining notes are on the crystal's structure and ground state.", "In a crystal of molecules, the gap in r²SCAN+rVV10 was typically 35 to 45% narrower than by G₀W₀ in our tests."], "values": {"r²SCAN_gap_without_the_coupling_eV": 3.4, "r²SCAN_gap_with_the_coupling_eV": 3.4, "valence_top_at": "near k = (0.5, 0.46, 0.42)", "conduction_bottom_at": "Γ", "valence_spin_splitting_meV": 0, "conduction_spin_splitting_meV": 0, "conduction_spin_splitting_coefficient_α_eV_Å": "under 0.05"}, "structure": {"cell": {"a": 10.597, "b": 5.256, "c": 12.791, "beta": 88.6}, "sites": [["C", "2a", 0.0112, 0, 0.2124], ["C", "2a", 0.0522, 0.0175, 0.1129], ["C", "2a", 0.0642, 0.8597, 0.6701], ["C", "2a", 0.1009, 0.6396, 0.745], ["C", "2a", 0.1135, 0.7687, 0.5632], ["C", "2a", 0.1644, 0.8912, 0.069], ["C", "2a", 0.2151, 0.6739, 0.1156], ["C", "2a", 0.2234, 0.9853, 0.9775], ["C", "2a", 0.2432, 0.8743, 0.5341], ["C", "2a", 0.3084, 0.5586, 0.6698], ["C", "2a", 0.3232, 0.5591, 0.0745], ["C", "2a", 0.331, 0.8683, 0.936], ["C", "2a", 0.3412, 0.759, 0.6025], ["C", "2a", 0.3819, 0.6561, 0.9845], ["C", "2a", 0.3982, 0.4428, 0.7312], ["C", "2a", 0.446, 0.2287, 0.3373], ["C", "2a", 0.4658, 0.8437, 0.5995], ["C", "2a", 0.4775, 0.0269, 0.2716], ["H", "2a", -0.001, 0.6395, 0.9403], ["H", "2a", 0.0381, 0.3822, 0.3295], ["H", "2a", 0.046, 0.7967, 0.5012], ["H", "2a", 0.0633, 0.8898, 0.2691], ["H", "2a", 0.1064, 0.0403, 0.6926], ["H", "2a", 0.1586, 0.7072, 0.8088], ["H", "2a", 0.168, 0.5916, 0.1836], ["H", "2a", 0.1842, 0.1516, 0.9397], ["H", "2a", 0.2428, 0.0816, 0.5412], ["H", "2a", 0.2669, 0.8301, 0.4522], ["H", "2a", 0.3604, 0.3908, 0.1119], ["H", "2a", 0.3759, 0.9403, 0.8648], ["H", "2a", 0.3695, 0.2866, 0.7817], ["H", "2a", 0.4066, 0.9369, 0.2244], ["H", "2a", 0.4657, 0.5651, 0.952], ["H", "2a", 0.4937, 0.9997, 0.5485], ["O", "2a", 0.1253, 0.4953, 0.5769], ["N", "2a", 0.1806, 0.4681, 0.6777], ["Cl", "2a", 0.2914, 0.3395, 0.3416]], "relaxed_in": "r²SCAN+rVV10", "starting_structure": "a measured one from the Crystallography Open Database"}, "ground_state": {"method": "r²SCAN+rVV10", "program": "dft", "energy_above_hull_meV_per_atom": 269, "magnetic_order": "none"}, "notes_on_the_results": {"notes": ["Without the coupling, neither edge is a threefold level that lies clear of the other bands, so no split-off energy is given.", "Spins at the valence edge: the band's two branches lie within 1 meV of each other. The edge lies 0.065 Å⁻¹ from the zone-boundary point k = (0.5, 0.5, 0.5), where time reversal makes them meet, and 2.5 meV higher than the band there. That is more than the splitting, so the edge has been moved by something else, and no linear coefficient describes it.", "Spins at the conduction edge: the band's two branches lie within 1 meV of each other. Near Γ they have no splitting that is linear in k, or one with a coefficient under 0.05 eV Å."]}, "run_times": {"this_property": ["r²SCAN single point, 2 runs (74 atoms): 13 s (16 k-points) and 34 s (60 k-points) on 16 vCPUs (AMD EPYC).", "r²SCAN single point with band energies, 3 runs (74 atoms, 16 k-points): from 16 s (bands at 24 k-points) to 35 s (bands at 37 k-points) on 16 vCPUs (AMD EPYC), summing to 84 s.", "r²SCAN+SOC single point with band energies (74 atoms, 16 k-points, with a search for the band edges over many further k-points): 2.9 min on 16 vCPUs (AMD EPYC).", "Together these used 81 vCPU-minutes."]}}